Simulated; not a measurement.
{"formula": "CaV4O6", "space_group": "P2_1/m", "property": "effective masses", "method": {"name": "r²SCAN+U without spin–orbit coupling or phonons, as the bare bands' conductivity masses, averaged over each edge's carriers at 300 K", "program": "The DFT code and BoltzTraP2 26.3.1"}, "notes": ["A carrier's mass is the harmonic mean over directions.", "The distance to the next band is the least at one k-point, among the states within 0.1 eV of the edge.", "The moments are held in their order, which a real crystal may have lost at 300 K. Another order, even of nearly the same energy, can halve or double a heavy mass.", "Values are capped at 50 mₑ. A heavier mass is only rough, and the interpolation's noise can make it far too light.", "These masses can depend strongly on the U, and with the same U two codes differed by a quarter in one of our tests. Real carriers in such a crystal may hop as small polarons, which are left out.", "The remaining notes are on the crystal's structure and ground state.", "In our tests on oxides, the gap in r²SCAN with a U missed measured ones by 0.5 eV on average, and was about as often too wide as too narrow.", "r²SCAN+U can choose the wrong magnetic order, or give one to a crystal that really has none.", "With a U, an order of the d orbitals can distort a crystal far more than it really does."], "caution": "Some of these results are doubtful; see the notes after them.", "values": {"electron_mass_mₑ": 3.0, "electron_masses_by_direction_mₑ": {"at 26° from c": 1.6, "along b": 2.7, "at 26° from the normal to the bc plane": "over 50"}, "electron_density_of_states_mass_mₑ": 4.2, "effective_density_of_conduction_states_at_300_K_per_cm3": 2.2e+20, "distance_to_the_next_conduction_band_of_its_spin_eV": 0.0, "hole_mass_mₑ": 4.7, "hole_masses_by_direction_mₑ": {"along b": 2.6, "at 26° from c": 4.2, "at 26° from the normal to the bc plane": "over 50"}, "hole_density_of_states_mass_mₑ": 7.2, "effective_density_of_valence_states_at_300_K_per_cm3": 4.9e+20, "distance_to_the_next_valence_band_of_its_spin_eV": 0.0}, "structure": {"cell": {"a": 3.039, "b": 15.339, "c": 5.14, "beta": 106.02}, "sites": [["Ca", "2e", 0.1485, 0.25, 0.3141], ["V", "4f", 0.0978, 0.6344, 0.1856], ["V", "4f", 0.3774, 0.5425, 0.7165], ["O", "2a", 0, 0, 0], ["O", "2e", 0.8133, 0.25, 0.6637], ["O", "4f", 0.2633, 0.0825, 0.5481], ["O", "4f", 0.4629, 0.6551, 0.9112]], "relaxed_in": "r²SCAN+U (U = 1 eV on V)", "starting_structure": "a calculated one from the Materials Project"}, "ground_state": {"method": "r²SCAN+U", "program": "dft", "energy_above_hull_meV_per_atom": 17, "magnetic_order": "antiferromagnetic"}, "notes_on_the_results": {"notes": ["Electrons: 1.65 mₑ at 26° from c, 2.68 along b and 74 at 26° from the normal to the bc plane, with a harmonic mean of 3.02. Their density-of-states mass, with all bands and valleys, is 4.24 mₑ. At the edge's own wavevector, the next band of its spin lies 0.13 eV higher. Among the states within 0.1 eV of the edge, that vertical distance falls to zero.", "Holes: 2.58 mₑ along b, 4.19 at 26° from c and 170 at 26° from the normal to the bc plane, with a harmonic mean of 4.74. Their density-of-states mass, with all bands and valleys, is 7.21 mₑ. At the edge's own wavevector, the next band of its spin lies 0.16 eV lower. Among the states within 0.1 eV of the edge, that vertical distance falls to zero.", "The gap of these bands, 0.11 eV, is well under HSE06's, 0.50, but HSE06 can overstate the gaps of such compounds, so either may be the nearer.", "The real crystal may be a metal, without these band edges.", "The magnetic cell is twice as large as the crystal's primitive cell. That folds the bands, so the next band can be the same one, brought from another wavevector.", "The remaining notes are on the crystal's structure and ground state.", "The crystal's relaxation began in space group Cmcm with 22 atoms in the primitive cell, and didn't keep that symmetry."], "on_the_method": {"known_error": "We have no test on magnets or on bands as narrow as its electrons' and holes', whose masses depend strongly on the functional and the U, and whose real carriers often hop as small polarons."}}, "run_times": {"this_property": ["r²SCAN+U single point with band energies, 7 runs (44 atoms, 84 k-points, spin-polarised): from 23 s (bands at 1 k-point) to 4.3 min (bands at 257 k-points) on 16 vCPUs (AMD EPYC), summing to 18 min.", "BoltzTraP2, band interpolation and Boltzmann transport (44 atoms, 16 bands, 589 irreducible k-points): 15 s on 4 vCPUs (AMD EPYC).", "Together these used 4.8 vCPU-hours."]}}